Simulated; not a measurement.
{"formula": "MgCd3Te4", "space_group": "P-43m", "property": "point defect", "of": {"defect": "Co on Mg's site"}, "method": {"name": "r²SCAN+rVV10 supercell at one k-point, searched from several starting structures in PBEsol, corrected for its size, and set against HSE06's band edges", "program": "VASP 6.6.1, with our DFT code for the band edges and the permittivity, and pydefect 0.10.1 for the correction", "known_error": "Twenty-nine levels of Ti to Cu, nearly all in tetrahedral semiconductors, were 0.2 eV from measured ones on average, but both in gaps of over 3.5 eV were 0.8 too high; formation energies were 0.5 eV off for Schottky and Frenkel pairs, nearly all in halides, and a like calculation of neutral oxygen vacancies was 0.8 eV off."}, "notes": ["Charges from +3 to −3 were calculated, in a supercell of 48 atoms whose images lie 11.3 Å apart. There, at one mean-value k-point, away from Γ, VASP relaxed 32 defect structures with PBEsol, and then, with r²SCAN+rVV10, the best at each charge that the defect held. A relaxation stops, often at its first step in the second functional, once it is predicted to gain under 4 meV more in the first or 8 meV in the second, and that gain is counted. One that runs out of steps may have up to 50 meV left. The size correction (after Kumagai and Oba) uses a static permittivity of 9.5.", "Where Co has a partly filled d or f shell, its levels are less sure, since r²SCAN misplaces such a shell.", "The remaining notes are on the crystal's structure and ground state.", "The gap in r²SCAN+rVV10 is typically 20 to 30% too narrow, by our tests.", "With spin–orbit coupling a gap in r²SCAN+rVV10 is usually too narrow, so it needn't be nearer the real one than the gap without."], "caution": "Some of these results are doubtful; see the notes after them.", "values": {"host_band_gap_eV": 2.0, "stable_charges": [0, -1], "transition_levels": [{"charges": "0/-1", "above_valence_band_eV": 1.66, "below_conduction_band_eV": 0.34}], "formation_energy_with_fermi_level_at_valence_band_top_eV": {"+2": 1.19, "+1": 0.68, "0": 0.49, "-1": 2.15}, "formation_energy_with_fermi_level_in_mid_gap_eV": 0.49, "growth_for_these_energies": {"favours_the_defect": "most", "chemical_potentials_from_elements_at_0_K_eV": {"Co": 0.0, "Mg": -1.77}, "in_equilibrium_with": ["elemental Co", "solid CdTe from the Materials Project", "solid CoTe₂ from the Materials Project"]}, "unpaired_electrons": {"0": 3, "-1": 2}, "capture_of_a_carrier": {"charge_before": -1, "captures": "hole", "zero_phonon_line_eV": 1.66, "relaxation_energy_eV": 0.18, "mean_phonon_energy_meV": 13, "huang_rhys_factor": 13.5, "classical_barrier_to_nonradiative_capture_eV": 3.07, "emission_peak_if_radiative_eV": 1.48, "emission_width_at_300_K_eV": 0.23}}, "structure": {"cell": {"a": 6.496}, "sites": [["Mg", "1a", 0, 0, 0], ["Cd", "3c", 0, 0.5, 0.5], ["Te", "4e", 0.2472, 0.2472, 0.2472]], "relaxed_in": "r²SCAN+rVV10", "starting_structure": "an ordered model of a disordered alloy, made by putting other elements into a structure from the Materials Project or the Crystallography Open Database and relaxing it with the learned potential PET-OMat"}, "ground_state": {"method": "r²SCAN+rVV10", "program": "our DFT code", "energy_above_hull_meV_per_atom": 2, "magnetic_order": "none"}, "repeats": [{"of": "the study of a defect", "report": ["With r²SCAN+rVV10, our DFT code recomputed the charge states that are stable or nearly so, on VASP's structures, with its own PAW files and elemental energies. The conditions of growth, the permittivity and HSE06's shift of the band edges weren't recomputed. Our DFT code's orbitals weren't examined, so VASP's runs decide which states count, and which of them move with a band edge. VASP's values are in brackets. Counting from the valence-band top, it has (0/−1) at 1.68 eV (1.66 eV). The defect's formation energy in mid-gap is 0.56 eV (0.49 eV), and its emission peaks at 1.50 eV (1.48 eV). The band is 0.23 eV wide (0.23 eV) at 300 K, but that keeps the phonons' energy from VASP's forces. The light is that of the transition that was picked from VASP's levels, and its relaxation is 0.18 eV (0.18 eV).", "VASP finds no donor level, and the states that our DFT code repeated give none."], "run_times": {"this_calculation": ["Our DFT code, r²SCAN+rVV10 single point, 4 runs (48 atoms, 1 k-point, spin-polarised): from 24 s to 33 s (charged cell) on 16 vCPUs (AMD EPYC), summing to 1.9 min.", "Our DFT code, r²SCAN+rVV10 single point (48 atoms, 1 k-point): 15 s on 4 vCPUs (AMD EPYC).", "pydefect, finite-size charge corrections, 3 runs: 2 to 3 s each on 4 vCPUs (AMD EPYC), summing to 7 s.", "Our DFT code, r²SCAN+rVV10 single point with band energies, 2 runs (8 atoms, 5×5×5 k-mesh): 7 s (bands at 4 k-points) and 10 s (bands at 26 k-points) on 4 vCPUs (AMD EPYC).", "Together these used 32 vCPU-minutes."]}}], "notes_on_the_results": {"notes": ["Aligned by the mean electrostatic potential, HSE06's valence-band top lies 0.23 eV below r²SCAN+rVV10's, and its conduction-band bottom 0.15 eV above r²SCAN+rVV10's, whose gap is 1.61 eV with the supercell's settings. These values leave out spin–orbit coupling, which narrows the ground state's gap by 0.26 eV. Unless it is said below, a deep level stays put while those edges move, so its depth changes by that edge's shift.", "No positive state was found to be stable in the gap (though the crossing (+1/0) lies only 0.19 eV inside the valence band).", "At a charge of 0, with three unpaired electrons and 90% of the atoms' spin on one Co, it has 4 Te at 2.60 Å, where Mg had 4 Te at 2.78 Å. At a charge of −1, with two unpaired electrons and 97% of the atoms' spin on one Co, it has 4 Te at 2.57 to 2.60 Å, where Mg had 4 Te at 2.78 Å.", "These energies put the crystal 2 meV per atom above its competing phases of other formulas, which is within the functional's error, so it is taken as level with them, which narrows the chemical potentials' range or fixes them.", "At a charge of −1 the defect can capture a hole from the valence-band top, which frees 1.66 eV. The atoms then move, by 3.5 amu^½ Å in mass-weighted distance, and give 0.18 eV to phonons, so the emission peaks at 1.48 eV. Of that relaxation, 0.07 eV is the correction for the cell's size, mostly for the ions' polarisation beyond it. The motion and its forces are only those within the cell. By the forces that set off that motion, the phonons' mean energy is 13 meV, and so the Huang–Rhys factor is 13. That makes the band 0.11 eV wide at half its height in the cold, and 0.23 eV at 300 K. The two states' parabolas cross 3.1 eV up, which is the classical barrier to capture without light. Any error in HSE06's gap passes into these energies. Stiff modes rule the phonons' mean energy, so the Huang–Rhys factor is a lower bound. This isn't the light of a transition within Co's own d or f shells, which wasn't calculated. In our tests in GaN, this method's emission peaks were 0.15 to 0.9 eV too low.", "With the Fermi level at the valence-band top, the formation energy is 1.94 eV at a charge of +3, 5.32 eV at −2 and 8.74 eV at −3. By these runs those charges are never stable, and in a larger cell the defect may not keep them.", "At a charge of +2, where it isn't stable, the last carriers may be the band's own, which only so small a cell holds near the defect. Only the nearest neighbours are listed, so longer bonds may be left out."]}, "run_times": {"this_property": ["Our DFT code, r²SCAN single point, 2 runs (8 atoms): 6 s (32 k-points) and 10 s (128 k-points) on 4 vCPUs (AMD EPYC).", "Our DFT code, r²SCAN single point with band energies, 3 runs (8 atoms): from 8 s (32 k-points, bands at 8 k-points) to 9 s (32 k-points, bands at 19 k-points) on 4 vCPUs (AMD EPYC), summing to 25 s.", "Our DFT code, HSE06 single point with band energies (8 atoms, 32 k-points, bands at 1 k-point): 18 s on 16 vCPUs (AMD EPYC).", "Our DFT code, r²SCAN DFPT Γ-point phonons, permittivity and Born charges with their ground state (8 atoms, 54 k-points, 54-point k-mesh for the density and further k-points of its own for the field's response): 40 s on 16 vCPUs (AMD EPYC).", "pydefect, finite-size charge corrections, 39 runs: 1 to 3 s each on 4 vCPUs, summing to 77 s.", "Its runs, timed or not, include those on the perfect crystal, and any on an element, but not those behind its hull of competing phases."]}}